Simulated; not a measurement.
{"formula": "MgPdPt2B", "space_group": "P4/mmm", "property": "relaxed structure and formation energy", "method": {"name": "r²SCAN", "program": "our DFT code", "known_error": "On alloys and other crystals with few anions or none in our tests, it missed measured formation enthalpies by 0.05 eV per atom and volumes by 1.5% on average. Its competing phases and elements may have used any of our builds. Put on one zero, their energies agreed within 0.13 meV per atom in nine of ten, but about one magnetic run in fifty ended in another state."}, "notes": ["A learned potential took the relaxation's first steps, and DFT finished it. No distortion of lower symmetry was looked for, except any that an order of spins or orbitals brings, so the crystal may be unstable against one.", "The values with spin–orbit coupling rest on a further run, with no atom moved. All the others leave it out. In our tests on six compounds, our DFT code and VASP differed by 0.01 eV per atom on average in the coupling's effect on the formation energy.", "The hull is built from a list of measured and predicted phases of these elements, in the same method. Most of those were relaxed by a learned potential and then loosely by DFT, which in a few left the potential's cell as it was.", "In our tests the cohesive energies of 22 transition metals missed by 0.4 eV per atom on average, and a compound carries its elements' errors in proportion.", "The states at the Fermi level are averaged over about 0.1 eV.", "Our list of phases has no other structure of this formula, so none was compared."], "caution": "Some of these results are doubtful; see the notes after them.", "values": {"formation_energy_eV_per_atom": -0.522, "energy_above_hull_meV_per_atom": 99, "cohesive_energy_eV_per_atom": 5.19, "band_gap_eV": 0.0, "states_at_fermi_level_per_eV_per_atom": 0.48, "unenhanced_sommerfeld_coefficient_mJ_per_K2_per_mol_of_atoms": 1.14, "density_g_per_cm3": 12.15, "volume_Å3_per_atom": 14.54, "magnetic_order": "none", "formation_energy_with_spin_orbit_eV_per_atom": -0.497, "band_gap_with_spin_orbit_eV": 0.0, "states_at_fermi_level_with_spin_orbit_per_eV_per_atom": 0.46, "dimensions_of_bonding": 3, "is_polar": false, "nearest_neighbours_Å": {"Pt–B": 2.07, "Pd–B": 2.13, "Mg–Pd": 2.92}, "neighbours": {"Mg": "4 Pd at 2.92 Å and 8 Pt at 2.97 Å [cuboctahedron]", "Pd": "2 B at 2.13 Å (180° apart), 4 Mg at 2.92 Å and 8 Pt at 2.97 Å", "Pt": "2 B at 2.07 Å (180° apart), 4 Pt at 2.92 Å, 4 Mg at 2.97 Å and 4 Pd at 2.97 Å", "B": "4 Pt at 2.07 Å and 2 Pd at 2.13 Å [BPt₄Pd₂ octahedron]"}, "lowest_mixture_of_other_formulas": [{"formula": "Mg2Pd2Pt4B", "space_group": "I4/mmm", "share_of_atoms": 0.9, "formation_energy_eV_per_atom": -0.69, "structure_is_from": "Alexandria"}, {"formula": "B", "share_of_atoms": 0.1}], "energy_above_that_mixture_meV_per_atom": 99}, "structure": {"cell": {"a": 4.132, "c": 4.257}, "sites": [["Mg", "1a", 0, 0, 0], ["Pd", "1c", 0.5, 0.5, 0], ["Pt", "2e", 0, 0.5, 0.5], ["B", "1d", 0.5, 0.5, 0.5]], "relaxed_in": "r²SCAN", "before_relaxation": {"source": "a calculated one from the Alexandria database", "space_group": "P4/mmm", "cell": {"a": 4.174, "c": 4.275}, "sites": [["Mg", "1a", 0, 0, 0], ["Pd", "1c", 0.5, 0.5, 0], ["Pt", "2e", 0, 0.5, 0.5], ["B", "1d", 0.5, 0.5, 0.5]]}}, "notes_on_the_results": {"notes": ["In a separate calculation of its elastic constants at 0 K, a strain lowered the structure's energy, so it came out mechanically unstable. These values are for it undistorted.", "The formation energy is relative to hcp Mg, fcc Pd (ferromagnetic in r²SCAN, unlike the real metal; the moments lower that metal by about 10 meV per Pd atom), fcc Pt and α-rhombohedral B.", "No lower state came from starting with parallel or opposed spins."]}, "run_times": {"relaxation_and_ground_state": ["The learned potential PET-MAD, first guess at the structure, which DFT may not use (5 atoms): 9 s on 4 vCPUs (Intel Xeon).", "Our DFT code, r²SCAN single point, 10 runs: from 4 s (5 atoms, 432 k-points, light settings) to 12 s (10 atoms, 216 k-points, spin-polarised, light settings) on 4 vCPUs (AMD EPYC), summing to 80 s.", "Our DFT code, r²SCAN relaxation (5 atoms, 500 k-points, 5 steps): 9 s on 4 vCPUs (AMD EPYC).", "Our DFT code, r²SCAN single point with band energies (5 atoms, 588 k-points, bands at 270 k-points): 6 s on 4 vCPUs (AMD EPYC).", "Our DFT code, r²SCAN single point with density of states (5 atoms, 250 k-points, 2,000-point k-mesh for the density of states): 10 s on 4 vCPUs (AMD EPYC).", "Our DFT code, r²SCAN+SOC single point with density of states (5 atoms, 250 k-points, 2,000-point k-mesh for the density of states): 12 s on 16 vCPUs (AMD EPYC).", "Together these used 11 vCPU-minutes."]}}